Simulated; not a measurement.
{"formula": "Ag2NiCl4", "space_group": "Cmmm", "property": "Bader charges", "method": {"name": "r²SCAN+U (U = 2.4 eV on Ni), with Bader's analysis of the density", "program": "our DFT code", "known_error": "In our tests on over 100 crystals, our DFT code's and VASP's mean charges of an element differed by 0.01 e in the median, and by about 0.3 e at most, in perchlorates, where our DFT code's match a calculation with all the electrons."}, "notes": ["A Bader charge is not an oxidation state: in a salt it's usually smaller, and in an alloy it also counts how the atoms share the space.", "Our own script averages the atoms' charges, and gives any maximum of the density on a bond between two like atoms of a non-metal or metalloid to those atoms.", "The remaining notes are on the crystal's structure and ground state.", "In our tests on five chlorides and bromides, the gap in r²SCAN with a U was up to 1.5 eV too narrow.", "r²SCAN+U can choose the wrong magnetic order, or give one to a crystal that really has none."], "values": {"mean_charges_e": {"Ag": 0.63, "Ni": 1.18, "Cl": -0.61}, "mean_basin_volumes_Å3": {"Ag": 19.9, "Ni": 10.4, "Cl": 25.4}}, "structure": {"cell": {"a": 8.228, "b": 10.869, "c": 3.599}, "sites": [["Ag", "4e", 0.25, 0.25, 0], ["Ni", "2c", 0.5, 0, 0.5], ["Cl", "4g", 0.2981, 0, 0], ["Cl", "4j", 0, 0.2761, 0.5]], "relaxed_in": "r²SCAN+U (U = 2.4 eV on Ni)", "starting_structure": "a calculated one, made by putting other elements into a structure from the Materials Project or the Crystallography Open Database and relaxing it with the learned potential PET-OMat"}, "ground_state": {"method": "r²SCAN+U", "program": "our DFT code", "energy_above_hull_meV_per_atom": 22, "magnetic_order": "antiferromagnetic"}, "notes_on_the_results": {"notes": ["The basins leave out 6% of the cell, where the density is under 0.001 electrons per bohr³."]}, "run_times": {"this_property": ["Our DFT code, r²SCAN+U single point with Bader charges (14 atoms, 128 k-points, spin-polarised): 22 s on 16 vCPUs (Intel Xeon)."]}}